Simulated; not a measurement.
{"formula": "MoTe2", "space_group": "P6_3/mmc", "property": "a dopant's or impurity's charge states, levels and formation energy", "of": {"defect": "Hf on Mo's site"}, "series": ["Guests on Mo's site in MoTe2 (P6_3/mmc)", "Hf on Mo's site in different crystals"], "results": {"r²SCAN+rVV10": {"method": {"name": "r²SCAN+rVV10 supercell at one k-point, searched from several starting structures in PBEsol, corrected for its size, and set against HSE06's band edges, with the energies of the states that are stable or nearly so from a larger supercell of 114 atoms at four k-points", "program": "VASP 6.6.1 for the supercells and the alignment of the band edges, and our DFT code for the host's permittivities, gap in HSE06 and competing phases, with our own scripts for the search, the relaxations and the size correction", "known_error": "As it's run here, against 33 measured levels of 4d and 5d metals on a site (21 in Si or Ge), this method was 0.18 eV off on average, or 14% of the gap (35% at worst), and mostly too high, where guessing mid-gap is 26% off. Any that it didn't find in the gap (5) count as at its edge. That passed our mark. The tests of the method as it's run here weren't blind: the calculation, and our rules for which values count, were refined after results on those cases had been seen, though nothing was fitted to them. Formation energies were checked only for 8 interstitial 3d metals in Si, and were 0.43 eV (16%) from measured ones on average, and mostly too low.", "formation_energies": "They are VASP's, all shifted by under 0.01 eV, which is our DFT code's difference from it on single points at a charge of −1, each with its own elements. That is because VASP's PAW files here are lighter."}, "values": {"host_band_gap_in_HSE06_eV": 1.19, "stable_charges": [0, -1, -2], "transition_levels": [{"charges": "0/-1", "above_valence_band_eV": 0.38, "below_conduction_band_eV": 0.81}, {"charges": "-1/-2", "above_valence_band_eV": 0.63, "below_conduction_band_eV": 0.56}], "formation_energy_with_fermi_level_at_valence_band_top_eV": {"+1": 1.35, "0": 1.22, "-1": 1.61, "-2": 2.23}, "formation_energy_with_fermi_level_in_mid_gap_eV": 1.01, "growth_for_these_energies": {"favours_the_defect": "most", "chemical_potentials_from_elements_at_0_K_eV": {"Hf": -2.87, "Mo": -0.85}, "in_equilibrium_with": ["solid HfTe₂ from the Materials Project"]}, "unpaired_electrons": {"0": null, "-1": 1, "-2": 0}, "capture_of_a_carrier": {"check_of_the_relaxation_energy": {"method": "r²SCAN+rVV10 in VASP, on its own structures, corrected for each cell's size", "in_the_first_supercell_at_one_k_point_eV": 0.06, "in_114_atoms_with_four_k_points_eV": 0.06}, "charge_before": -2, "captures": "hole", "zero_phonon_line_eV": 0.63, "relaxation_energy_eV": 0.06, "mean_phonon_energy_meV": null, "huang_rhys_factor": null, "classical_barrier_to_nonradiative_capture_eV": null, "emission_peak_if_radiative_eV": 0.57, "emission_width_at_300_K_eV": 0.13}}, "bader_charges": {"method": "Bader's partition of r²SCAN+rVV10's density in our DFT code, on VASP's structures and spins, in units of e. They are usually much smaller than formal charges.", "by_the_cell's_charge": {"0": {"guest": 1.64, "atom_that_it_replaces": 0.68, "nearest_neighbours": [{"element": "Te", "count": 6, "mean_charge": -0.51, "in_the_perfect_crystal": -0.34}]}, "−1": {"guest": 1.62, "atom_that_it_replaces": 0.68, "nearest_neighbours": [{"element": "Te", "count": 6, "mean_charge": -0.54, "in_the_perfect_crystal": -0.34}]}, "−2": {"guest": 1.59, "atom_that_it_replaces": 0.68, "nearest_neighbours": [{"element": "Te", "count": 6, "mean_charge": -0.57, "in_the_perfect_crystal": -0.34}]}}}, "second_code": {"method": "Our DFT code repeated the stable states in r²SCAN+rVV10 as single points on VASP's structures and spins, with its own PAW files and its own energies of the elements. It then searched each for a lower electronic state, with the spin free and the atoms held. The structures, the band edges, any change in a larger supercell and any hydrogen-like estimate are taken from the first calculation, so those aren't checked.", "levels_above_valence_band": {"(0/−1)": {"VASP_eV": 0.38, "dft_eV": 0.4, "difference_as_percent_of_the_gap": 1.0}, "(−1/−2)": {"VASP_eV": 0.63, "dft_eV": 0.64, "difference_as_percent_of_the_gap": 0.7}}, "formation_energy_from_the_elements_in_mid_gap": {"VASP_eV": -1.01, "dft_eV": -1.01, "difference_as_percent": 0.0}, "search_by_charge": {"0": "It found no state more than 0.05 eV lower.", "−1": "It found no state more than 0.05 eV lower.", "−2": "It found no state more than 0.05 eV lower."}}, "g0w0": {"method": "Our DFT code ran G₀W₀ from r²SCAN, without spin–orbit coupling, on the host's own cell, with a k-mesh of 5×5×2, and on the defect's closed shells, with the supercell's 54 sites and one k-point. A closed shell's quasiparticle gives the level with the atoms held, and our own code corrects that for the cell's size, taking its charge as a point. It also adds the change that treating the layers as dielectric slabs makes to r²SCAN+rVV10's level in that cell. VASP's energy of the relaxation that follows is added where an electron leaves, and subtracted where one arrives. A level that takes several electrons at once is the mean of its steps. These levels weren't converged in the cell's size or checked against measurements, and a d or f level can depend strongly on the functional from which G₀W₀ starts.", "host's_gap_eV": 1.09, "levels": {"(−1/−2)": {"r²SCAN+rVV10's_level_as_percent_of_HSE06's_gap": 53, "G₀W₀'s_level_above_its_valence_band_eV": 0.54, "as_percent_of_its_gap": 50, "steps": [{"from_charge": -2, "to_charge": -1, "G₀W₀'s_level_with_the_atoms_held_eV": 0.49, "r²SCAN+rVV10's_relaxation_energy_eV": 0.06, "change_in_a_larger_supercell_eV": -0.01}]}}}}, "HSE06": {"method": {"name": "HSE06 supercell at one k-point, with the atoms relaxed from where r²SCAN+rVV10 left them after a search in PBEsol, and corrected for its size, with r²SCAN+rVV10's changes of energy in a larger supercell of 114 atoms at four k-points", "program": "Our DFT code, after the semilocal runs in VASP 6.6.1, with our own scripts for the search, the relaxations and the size correction", "known_error": "As it's run here, against 33 measured levels of 4d and 5d metals on a site (21 in Si or Ge), this method was 0.12 eV off on average, or 10% of the gap (32% at worst), and mostly too high, where guessing mid-gap is 26% off. Any that it didn't find in the gap (6) count as at its edge. That passed our mark. The tests of the method as it's run here weren't blind: the calculation, and our rules for which values count, were refined after results on those cases had been seen, though nothing was fitted to them."}, "values": {"host_band_gap_eV": 1.21, "stable_charges": [0, -1, -2], "transition_levels": [{"charges": "0/-1", "above_valence_band_eV": 0.28, "below_conduction_band_eV": 0.93}, {"charges": "-1/-2", "above_valence_band_eV": 0.53, "below_conduction_band_eV": 0.68}]}}, "DD-RSH-CAM": {"method": {"name": "DD-RSH-CAM supercell at one k-point, with the atoms relaxed from where r²SCAN+rVV10 left them after a search in PBEsol, and corrected for its size, with r²SCAN+rVV10's changes of energy in a larger supercell of 114 atoms at four k-points", "program": "Our DFT code, after the semilocal runs in VASP 6.6.1, with our own scripts for the search, the relaxations and the size correction", "known_error": "As it's run here, against 31 measured levels of 4d and 5d metals on a site (21 in Si or Ge), this method was 0.17 eV off on average, or 13% of the gap (32% at worst), and mostly too high, where guessing mid-gap is 25% off. Any that it didn't find in the gap (6) count as at its edge. That passed our mark. It gave no value for 2 more. The tests of the method as it's run here weren't blind: the calculation, and our rules for which values count, were refined after results on those cases had been seen, though nothing was fitted to them."}, "values": {"host_band_gap_eV": 1.14, "stable_charges": [0, -1, -2], "further_charges_may_be_stable": true, "transition_levels": [{"charges": "0/-1", "above_valence_band_eV": 0.28, "below_conduction_band_eV": 0.86}, {"charges": "-1/-2", "above_valence_band_eV": 0.54, "below_conduction_band_eV": 0.6}], "capture_of_a_carrier": {"check_of_the_relaxation_energy": {"method": "r²SCAN+rVV10 in VASP, on its own structures, corrected for each cell's size", "in_the_first_supercell_at_one_k_point_eV": 0.04, "in_114_atoms_with_four_k_points_eV": 0.04}, "charge_before": -1, "captures": "electron", "zero_phonon_line_eV": 0.6, "relaxation_energy_eV": 0.09, "mean_phonon_energy_meV": 19, "huang_rhys_factor": 4.5, "classical_barrier_to_nonradiative_capture_eV": 0.76, "emission_peak_if_radiative_eV": 0.51, "emission_width_at_300_K_eV": 0.16}}}}, "formation_energy_from_the_elements_in_mid_gap": {"about": "The guest comes from its element at 0 K, and any atom that it replaces returns to its own, so no compound limits their chemical potentials. The Fermi level is in the middle of HSE06's gap, and each method has its own lowest charge there. The elements have r²SCAN's structures and magnetic orders in each method, but for weak moments and moves worth under 0.05 eV, and any change that r²SCAN found in a larger supercell is added in each. Unless it's noted otherwise, the r²SCAN and rev-vdW-DF2 values are VASP's, shifted by our DFT code's difference from it on single points in r²SCAN. The HSE06 value comes from the same code and supercells as its levels, with no dispersion forces. The rev-vdW-DF2 value comes from single points in VASP on r²SCAN's structures and spins, at each charge within 0.5 eV of the lowest in r²SCAN. HSE06's and rev-vdW-DF2's formation energies haven't been checked against measurements. The charge in mid-gap is −1 in r²SCAN+rVV10, −2 in HSE06, −2 in rev-vdW-DF2. HSE06's value rests on elemental Hf and Mo, and a hybrid is poorly suited to a metal with partly filled d bands.", "r²SCAN+rVV10": {"program": "VASP, shifted towards our DFT code", "charge": -1, "energy_eV": -1.01}, "HSE06": {"program": "our DFT code", "charge": -2, "energy_eV": -1.24, "by_charge_with_fermi_level_at_valence_band_top_eV": {"0": -0.84, "−1": -0.56, "−2": -0.03}}, "rev-vdW-DF2": {"program": "VASP, shifted towards our DFT code", "charge": -2, "energy_eV": -0.93}, "agreement": {"on_the_sign": "they agree", "spread_eV": 0.31, "spread_as_percent_of_the_mean_size": 29}}, "explaining_quantities": {"about": "These are for the first supercell, and the charges that came out stable, except those whose energy is only an estimate. Each functional relaxes from the last one's structure, and stops once it's predicted to gain under 8 meV more (16 in r²SCAN, after its first step), so distances may be a few hundredths of an Å off its own minimum, or still the last one's. One k-point can split bonds that should be equal, by as much as 6% for a soft centre in a narrow gap, and so a splitting of that size doesn't show a real distortion. A guest's move off its site may be false too. Orbitals are Kohn–Sham ones at the supercell's one k-point, which misses the band edges, and count from that functional's own valence-band top with no correction for the cell's charge, so they aren't transition levels. The nearest atoms needn't all be bonded.", "host_band_edges_on_r²SCAN+rVV10's_structure_with_the_mean_potentials_aligned": {"r²SCAN+rVV10": {"valence_band_top_eV": 0.0, "conduction_band_bottom_eV": 0.86}, "HSE06": {"valence_band_top_eV": -0.25, "conduction_band_bottom_eV": 0.94}}, "host_static_permittivity_in_r²SCAN_principal_values": [8.9, 20.4, 20.4], "r²SCAN+rVV10": {"moments_and_shares": "within VASP's atomic spheres", "nearest_atoms_of_the_replaced_atom_Å": {"Te": [2.71, 2.71, 2.72, 2.72, 2.72, 2.72]}, "by_charge": {"0": {"is_settled": false, "no_atom_moved_in_this_functional": true, "nearest_atoms_Å": {"Te": [2.8, 2.8, 2.82, 2.83, 2.83, 2.83]}, "guest_off_its_site_Å": 0.01, "largest_move_of_a_host_atom_Å": 0.11, "the_cell's_moment_μB": 2, "moment_on_the_guest_μB": 0.11, "highest_filled_orbital": {"eV": -0.08, "percent_on_the_guest": 5}, "lowest_empty_orbital": {"eV": 0.17, "percent_on_the_guest": 7}}, "-1": {"nearest_atoms_Å": {"Te": [2.81, 2.81, 2.81, 2.81, 2.81, 2.81]}, "guest_off_its_site_Å": 0.02, "largest_move_of_a_host_atom_Å": 0.1, "the_cell's_moment_μB": 1, "moment_on_the_guest_μB": 0.06, "highest_filled_orbital": {"eV": 0.13, "percent_on_the_guest": 7}, "lowest_empty_orbital": {"eV": 0.36, "percent_on_the_guest": 8}}, "-2": {"no_atom_moved_in_this_functional": true, "nearest_atoms_Å": {"Te": [2.8, 2.81, 2.82, 2.82, 2.82, 2.82]}, "guest_off_its_site_Å": 0.0, "largest_move_of_a_host_atom_Å": 0.1, "the_cell's_moment_μB": 0, "highest_filled_orbital": {"eV": 0.36, "percent_on_the_guest": 8}, "lowest_empty_orbital": {"eV": 1.09, "percent_on_the_guest": 0}}}}, "HSE06": {"moments_and_shares": "Hirshfeld's and Voronoi's, in our DFT code", "nearest_atoms_of_the_replaced_atom_Å": {"Te": [2.7, 2.7, 2.71, 2.71, 2.71, 2.71]}, "by_charge": {"0": {"nearest_atoms_Å": {"Te": [2.8, 2.8, 2.82, 2.82, 2.84, 2.84]}, "guest_off_its_site_Å": 0.04, "largest_move_of_a_host_atom_Å": 0.14, "the_cell's_moment_μB": 2, "moment_on_the_guest_μB": 0.14, "highest_filled_orbital": {"eV": -0.15, "percent_on_the_guest": 3}, "lowest_empty_orbital": {"eV": 0.53, "percent_on_the_guest": 9}}, "-1": {"nearest_atoms_Å": {"Te": [2.81, 2.81, 2.82, 2.82, 2.83, 2.83]}, "guest_off_its_site_Å": 0.04, "largest_move_of_a_host_atom_Å": 0.13, "the_cell's_moment_μB": 1, "moment_on_the_guest_μB": 0.07, "highest_filled_orbital": {"eV": 0.11, "percent_on_the_guest": 8}, "lowest_empty_orbital": {"eV": 0.78, "percent_on_the_guest": 9}}, "-2": {"nearest_atoms_Å": {"Te": [2.81, 2.81, 2.82, 2.82, 2.82, 2.82]}, "guest_off_its_site_Å": 0.01, "largest_move_of_a_host_atom_Å": 0.11, "the_cell's_moment_μB": 0, "highest_filled_orbital": {"eV": 0.37, "percent_on_the_guest": 9}, "lowest_empty_orbital": {"eV": 1.43, "percent_on_the_guest": 0}}}}, "DD-RSH-CAM": {"moments_and_shares": "Hirshfeld's and Voronoi's, in our DFT code", "nearest_atoms_of_the_replaced_atom_Å": {"Te": [2.7, 2.7, 2.71, 2.71, 2.71, 2.71]}, "by_charge": {"+1": {"is_settled": false, "nearest_atoms_Å": {"Te": [2.83, 2.83, 2.84, 2.84, 2.85, 2.85]}, "guest_off_its_site_Å": 0.03, "largest_move_of_a_host_atom_Å": 0.17, "the_cell's_moment_μB": 3, "moment_on_the_guest_μB": 0.17, "highest_filled_orbital": {"eV": -0.13, "percent_on_the_guest": 1}, "lowest_empty_orbital": {"eV": 0.23, "percent_on_the_guest": 5}}, "0": {"nearest_atoms_Å": {"Te": [2.82, 2.82, 2.83, 2.83, 2.85, 2.85]}, "guest_off_its_site_Å": 0.03, "largest_move_of_a_host_atom_Å": 0.14, "the_cell's_moment_μB": 2, "moment_on_the_guest_μB": 0.13, "highest_filled_orbital": {"eV": -0.12, "percent_on_the_guest": 3}, "lowest_empty_orbital": {"eV": 0.51, "percent_on_the_guest": 9}}, "-1": {"nearest_atoms_Å": {"Te": [2.82, 2.83, 2.84, 2.84, 2.84, 2.84]}, "guest_off_its_site_Å": 0.04, "largest_move_of_a_host_atom_Å": 0.14, "the_cell's_moment_μB": 1, "moment_on_the_guest_μB": 0.07, "highest_filled_orbital": {"eV": 0.12, "percent_on_the_guest": 8}, "lowest_empty_orbital": {"eV": 0.75, "percent_on_the_guest": 10}}, "-2": {"nearest_atoms_Å": {"Te": [2.82, 2.82, 2.83, 2.83, 2.83, 2.83]}, "guest_off_its_site_Å": 0.01, "largest_move_of_a_host_atom_Å": 0.12, "the_cell's_moment_μB": 0, "highest_filled_orbital": {"eV": 0.35, "percent_on_the_guest": 9}, "lowest_empty_orbital": {"eV": 1.39, "percent_on_the_guest": 0}}}}}, "structure": {"host": {"relaxed_in": "r²SCAN+rVV10", "relaxed_by": "our DFT code", "cell": {"a": 3.542, "c": 14.181}, "sites": [["Mo", "2c", "1/3", "2/3", 0.25], ["Te", "4f", "1/3", "2/3", 0.6235]], "starting_structure": "a measured one from the Crystallography Open Database"}, "defect_in_r²SCAN+rVV10": {"supercell_vectors_Å": [[10.627, 0.0, 0.0], [5.313, 9.203, 0.0], [0.0, 0.0, 14.181]], "the_16_nearest_atoms_from_the_guest_by_charge_Å": {"0, not settled": [["Te", -1.82, -1.06, 1.84], ["Te", -1.82, -1.06, -1.84], ["Te", 0.0, 2.14, 1.84], ["Te", 0.0, 2.14, -1.84], ["Te", 1.87, -1.09, 1.82], ["Te", 1.87, -1.09, -1.83], ["Mo", -3.57, 0.0, 0.0], ["Mo", -1.82, -3.09, 0.0], ["Mo", -1.8, 3.1, 0.0], ["Mo", 1.74, 3.15, 0.0], ["Mo", 3.62, -0.06, 0.0], ["Mo", 1.86, -3.14, 0.0], ["Te", 3.52, 2.03, 1.76], ["Te", 3.52, 2.03, -1.76], ["Te", 0.01, -4.08, 1.77], ["Te", 0.01, -4.08, -1.77]], "-1": [["Te", 1.82, -1.07, -1.84], ["Te", 1.83, -1.07, 1.84], ["Te", -1.85, -1.06, 1.83], ["Te", -1.85, -1.06, -1.83], ["Te", -0.02, 2.13, 1.84], ["Te", -0.02, 2.13, -1.84], ["Mo", 3.56, -0.01, 0.0], ["Mo", 1.76, 3.1, 0.0], ["Mo", -1.84, -3.1, 0.0], ["Mo", 1.82, -3.12, 0.0], ["Mo", -3.61, -0.02, 0.0], ["Mo", -1.8, 3.15, 0.0], ["Te", -0.01, -4.07, -1.78], ["Te", -0.01, -4.07, 1.78], ["Te", 3.52, 2.05, -1.78], ["Te", 3.52, 2.05, 1.78]], "-2": [["Te", -1.84, -1.06, 1.84], ["Te", -1.83, -1.05, -1.84], ["Te", 1.84, -1.06, -1.85], ["Te", 0.0, 2.13, 1.84], ["Te", 1.85, -1.06, 1.85], ["Te", 0.0, 2.13, -1.85], ["Mo", 1.8, -3.08, 0.0], ["Mo", -1.77, 3.1, 0.0], ["Mo", 1.75, 3.13, 0.0], ["Mo", 3.58, -0.05, 0.0], ["Mo", -1.81, -3.1, 0.0], ["Mo", -3.59, -0.02, 0.0], ["Te", 3.53, 2.04, 1.75], ["Te", 3.53, 2.04, -1.76], ["Te", 0.0, -4.08, 1.77], ["Te", 0.0, -4.07, -1.78]]}}}, "notes": {"on all the methods": ["Charges from +2 to −2 were calculated, in a supercell of 54 atoms whose images lie 10.6 Å apart. There, at one mean-value k-point, away from Γ, VASP relaxed 38 defect structures with PBEsol, and then, with r²SCAN+rVV10, the best at each charge that the defect held. A relaxation stops, often at its first step in the second functional, once it is predicted to gain under 4 meV more in the first or 8 meV in the second (16 after its first step), and that gain is counted. One that runs out of steps may have up to 50 meV left. The size correction (after Kumagai and Oba) uses a static permittivity of 9 to 20 by axis. That correction takes the crystal as uniform, and served for the search's comparisons of sites, structures and spins in PBEsol and r²SCAN+rVV10, and for relaxation energies. For the formation energies and levels it was then replaced, in each functional and supercell, by a like correction for a Gaussian charge in a stack of dielectric slabs, one for each layer, with 0.5 Å of vacuum between them and the same overall permittivities. That includes a dipole across the nearest gap between layers, whose size was matched to the far atoms' potentials. None of the tests against measurements used the slabs. Of the structures in PBEsol, 16 began from random distortions, at charges of +1, 0, −1 and −2. Where PBEsol left other forms near the best there, the lowest few were relaxed in r²SCAN+rVV10 too. That stage found no clearly lower state that is counted.", "An electron that might trap itself beside it wasn't sought.", "Only the nearest neighbours are listed, so longer bonds may be left out.", "Every value leaves out spin–orbit coupling, which in r²SCAN+rVV10 hardly changes the host's gap. It is strong in the 5d shell of Hf, so any level or spin that involves that shell is less sure.", "The host was relaxed with its symmetry kept. On a coarser k-mesh that both codes took, VASP's gap with the supercell's PAW files differs from our DFT code's in HSE06 by −0.004 eV (−0.3%), and in DD-RSH-CAM by +0.008 eV (+0.7%).", "DD-RSH-CAM's share of exact exchange comes from the electronic permittivity in r²SCAN, and wasn't made self-consistent. Fitted to the screening in the random-phase approximation on r²SCAN's bands, its inverse range is 1.32 Å⁻¹.", "The search can still miss a lower structure. In 91 settled defects of a random sample, twelve further random starting structures at each charge that they held lowered the least energy at some Fermi level by over 0.1 eV in 11, in r²SCAN's first supercell. The median of those falls was 0.4 eV (17% of the gap), and the largest 1.9 eV. Counting unstable charges too, 27 of 424 states fell by over 0.1 eV. This record's values include no such further random structures.", "To scale any error here, 0.1 eV is 8.4% of this crystal's gap in HSE06. The tests and other runs of ours that the methods' notes cite mostly used earlier builds of the programs."], "on r²SCAN+rVV10": ["Aligned by the mean electrostatic potential, HSE06's valence-band top lies 0.25 eV below r²SCAN+rVV10's, and its conduction-band bottom 0.08 eV above r²SCAN+rVV10's, whose gap is 0.86 eV with the supercell's settings. Unless it is said below, a deep level stays put while those edges move, so its depth changes by that edge's shift.", "With r²SCAN+rVV10, VASP also relaxed the states that are stable or nearly so in a larger supercell, of 114 atoms whose images lie 15.4 Å apart, and corrected them likewise. That changed their energies by −0.03 eV at +1, −0.07 eV at 0, −0.10 eV at −1 and −0.11 eV at −2. In that cell they and the perfect crystal were last relaxed with four k-points in place of one, which by itself changed their energies by up to 0.01 eV, except that a state with a trapped or a widely spread carrier kept one, and takes that change from a state without it. The results include those changes, while the structures and the relaxation that follows a capture are the first cell's. Any other charge takes the change of the nearest one that was repeated. Counting from the valence-band top, the first cell alone gave (0/−1) at 0.41 eV; (−1/−2) at 0.64 eV.", "No positive state was found to be stable in the gap (though the crossing (+1/0) lies only 0.13 eV inside the valence band).", "At a charge of 0, with two unpaired electrons and 68% of the atoms' spin on four Mo, it has 6 Te at 2.80 to 2.83 Å, where Mo had 6 Te at 2.72 Å. At a charge of −1, with one unpaired electron and 63% of the atoms' spin on two Mo, it has 6 Te at 2.81 Å, where Mo had 6 Te at 2.72 Å. At a charge of −2, it has 6 Te at 2.81 Å, where Mo had 6 Te at 2.72 Å.", "At a charge of −2 the defect can capture a hole from the valence-band top, which frees 0.63 eV. The atoms then move, by 1.1 amu^½ Å in mass-weighted distance, and give 0.06 eV to phonons, so the emission peaks at 0.57 eV. They relax too little within the cell for the phonons' energy to be told from noise, but by a classical estimate the band is 0.13 eV wide at half its height at 300 K. As it came, that energy is 9 meV, for a Huang–Rhys factor of 6.9, which is only for information. The two states' parabolas cross 1.3 eV up, which is the classical barrier to capture without light. Any error in HSE06's gap passes into these energies. This isn't the light of a transition within Hf's own d or f shells, which wasn't calculated. With so little relaxation the barrier can't be told from noise either. In our tests of an earlier version of this method in GaN, emission peaks were 0.15 to 0.9 eV too low, or 4 to 26% of its gap.", "Each layer's mean position in its plane was held, since in a supercell one defect can make whole layers slide, as it couldn't in a large crystal. Where Hf has a partly filled d or f shell, its levels are less sure, since r²SCAN misplaces such a shell. The spin isn't settled, since in the first supercell, with no unpaired electrons the charge of 0 lies only about 0.10 eV higher than with two.", "With the Fermi level less than 0.07 eV below the conduction-band bottom its energy is below zero, so it would form until it had pushed the Fermi level back.", "At a charge of +1, where it isn't stable, the last carriers may be the band's own, which only so small a cell holds near the defect.", "The chemical potentials rest on energies at 0 K in r²SCAN+rVV10, by our DFT code, of the elements, the host and any competing phases, each relaxed within its symmetry and searched for lower magnetic states in small cells. Those phases were picked from lists of known and predicted crystals by earlier calculations and learned potentials' estimates, so one may have been missed. Unmeasured cells that seem to be only the host with a little of the guest weren't counted.", "The formation energy depends only on the difference between the two chemical potentials, and other pairs may give the same."], "on HSE06": ["Our DFT code then relaxed the perfect cell and six of the defect's structures in HSE06, on the same lattice but without dispersion forces. The perfect cell's atoms moved by up to 0.02 Å, which gained 0.13 eV, and the defect's structures were given the same moves beforehand. The valence-band top and the gap of 1.21 eV are HSE06's by our DFT code for the crystal's own cell, whose atoms were relaxed likewise, but on a k-mesh and with its symmetry kept. That widened the gap by 0.02 eV.", "At each structure's end our DFT code searched for a lower electronic state, with the net spin free. The atoms were held in that search, so it can miss a state that is lower only once they have moved. For the states that count it found none more than 0.03 eV lower.", "With r²SCAN+rVV10, VASP also relaxed the states that are stable or nearly so in a larger supercell, of 114 atoms whose images lie 15.4 Å apart, and corrected them likewise. That changed their energies by −0.03 eV at +1, −0.07 eV at 0, −0.10 eV at −1 and −0.11 eV at −2. In that cell they and the perfect crystal were last relaxed with four k-points in place of one, which by itself changed their energies by up to 0.01 eV, except that a state with a trapped or a widely spread carrier kept one, and takes that change from a state without it. HSE06 wasn't run in that cell, and its energies at those charges are given the same changes. Any other charge takes the change of the nearest one that was repeated.", "As the Fermi level rises through the gap, the defect's charge goes from 0 to −1, then −2. (0/−1) lies 0.28 eV above the valence-band top and 0.93 eV below the conduction-band bottom. (−1/−2) lies 0.53 eV above the valence-band top and 0.68 eV below the conduction-band bottom. No positive state was found to be stable in the gap (though +1 misses by under 0.01 eV).", "Counting from the valence-band top, the study from r²SCAN+rVV10's energies, in HSE06's gap of 1.19 eV on r²SCAN's structure, has (0/−1) at 0.38 eV; (−1/−2) at 0.63 eV.", "At a charge of 0, with two unpaired electrons and 66% of the atoms' spin on four Mo, it has 6 Te at 2.80 to 2.84 Å, where Mo had 6 Te at 2.71 Å. At a charge of −1, with one unpaired electron and 55% of the atoms' spin on two Mo, it has 6 Te at 2.82 Å, where Mo had 6 Te at 2.71 Å. At a charge of −2, it has 6 Te at 2.81 Å, where Mo had 6 Te at 2.71 Å.", "The defect's own relaxation in HSE06 gained 0.02 eV at +1, 0.02 eV at 0, 0.02 eV at −1 and 0.01 eV at −2.", "At a charge of −1 the defect can capture an electron from the conduction-band bottom, which frees 0.68 eV. The atoms then move, by 1.8 amu^½ Å in mass-weighted distance, and give 0.09 eV to phonons, so the emission peaks at 0.59 eV. By the forces that set off that motion, the phonons' mean energy is 19 meV, and so the Huang–Rhys factor is 4.5. That makes the band 0.10 eV wide at half its height in the cold, and 0.16 eV at 300 K. The two states' parabolas cross 1.0 eV up, which is the classical barrier to capture without light. Any error in HSE06's gap passes into these energies. Stiff modes rule the phonons' mean energy, so the Huang–Rhys factor is a lower bound. This isn't the light of a transition within Hf's own d or f shells, which wasn't calculated. This hybrid's light, as it's calculated here, wasn't checked against measurement.", "Each layer's mean position in its plane was held, since in a supercell one defect can make whole layers slide, as it couldn't in a large crystal. Where Hf has a partly filled d or f shell, its levels are less sure, since its starting structures and spins come from semilocal functionals, and a hybrid too can misplace such a shell."], "on DD-RSH-CAM": ["Our DFT code then relaxed the perfect cell and six of the defect's structures in DD-RSH-CAM, on the same lattice but without dispersion forces. The perfect cell's atoms moved by up to 0.02 Å, which gained 0.09 eV, and the defect's structures were given the same moves beforehand. The valence-band top and the gap of 1.14 eV are DD-RSH-CAM's by our DFT code for the crystal's own cell, whose atoms were relaxed likewise, but on a k-mesh and with its symmetry kept. That widened the gap by 0.01 eV. DD-RSH-CAM's share of exact exchange falls from 100% at short range to 6% at long range, which is the inverse of the crystal's electronic permittivity, and is half way between at 0.4 Å. Where a band edge is made of d levels whose shell isn't full, DD-RSH-CAM's gap can be far too wide: by 1 to 3 eV in the monoxides from MnO to NiO (Liu et al., 2020, J. Phys.: Condens. Matter 32, 015502). In our tests it is 0.7 eV too wide in TiO₂, whose shell is empty, and in LiCoO₂, whose cobalt has no moment, it is 6.5 eV where HSE06 gives 4.2.", "A charge of +1 isn't counted, since its last carriers may belong to the host, and stay near the defect only in so small a cell. But it may be a real state of the defect.", "At each structure's end our DFT code searched for a lower electronic state, with the net spin free. The atoms were held in that search, so it can miss a state that is lower only once they have moved. For the states that count it found none more than 0.03 eV lower.", "With r²SCAN+rVV10, VASP also relaxed the states that are stable or nearly so in a larger supercell, of 114 atoms whose images lie 15.4 Å apart, and corrected them likewise. That changed their energies by −0.03 eV at +1, −0.07 eV at 0, −0.10 eV at −1 and −0.11 eV at −2. In that cell they and the perfect crystal were last relaxed with four k-points in place of one, which by itself changed their energies by up to 0.01 eV, except that a state with a trapped or a widely spread carrier kept one, and takes that change from a state without it. DD-RSH-CAM wasn't run in that cell, and its energies at those charges are given the same changes. Any other charge takes the change of the nearest one that was repeated.", "As the Fermi level rises through the gap, the defect's charge seems to go from +1 to 0, then −1, then −2. (+1/0) isn't settled, and came out 0.01 eV above the valence-band top and 1.13 eV below the conduction-band bottom. (0/−1) lies 0.28 eV above the valence-band top and 0.86 eV below the conduction-band bottom. (−1/−2) lies 0.54 eV above the valence-band top and 0.60 eV below the conduction-band bottom.", "Counting from the valence-band top, the study from r²SCAN+rVV10's energies, in HSE06's gap of 1.2 eV, has (0/−1) at 0.38 eV; (−1/−2) at 0.63 eV. That puts (0/−1) 0.81 eV and (−1/−2) 0.56 eV below HSE06's conduction-band bottom.", "At a charge of 0, with two unpaired electrons and 87% of the atoms' spin on seven Mo, it has 6 Te at 2.82 to 2.85 Å, where Mo had 6 Te at 2.71 Å. At a charge of +1, with three unpaired electrons and 86% of the atoms' spin on seven Mo, it has 6 Te at 2.84 Å, where Mo had 6 Te at 2.71 Å. At a charge of −1, with one unpaired electron and 67% of the atoms' spin on four Mo, it has 6 Te at 2.83 Å, where Mo had 6 Te at 2.71 Å. At a charge of −2, it has 6 Te at 2.82 Å, where Mo had 6 Te at 2.71 Å.", "The defect's own relaxation in DD-RSH-CAM gained 0.03 eV at +1, 0.03 eV at 0, 0.03 eV at −1 and 0.01 eV at −2.", "At a charge of −1 the defect can capture an electron from the conduction-band bottom, which frees 0.60 eV. The atoms then move, by 1.8 amu^½ Å in mass-weighted distance, and give 0.09 eV to phonons, so the emission peaks at 0.51 eV. By the forces that set off that motion, the phonons' mean energy is 19 meV, and so the Huang–Rhys factor is 4.5. That makes the band 0.10 eV wide at half its height in the cold, and 0.16 eV at 300 K. The two states' parabolas cross 0.76 eV up, which is the classical barrier to capture without light. Any error in DD-RSH-CAM's gap passes into these energies. Stiff modes rule the phonons' mean energy, so the Huang–Rhys factor is a lower bound. This isn't the light of a transition within Hf's own d or f shells, which wasn't calculated. This hybrid's light, as it's calculated here, wasn't checked against measurement.", "Each layer's mean position in its plane was held, since in a supercell one defect can make whole layers slide, as it couldn't in a large crystal. Where Hf has a partly filled d or f shell, its levels are less sure, since its starting structures and spins come from semilocal functionals, and a hybrid too can misplace such a shell."]}, "run_times": ["HSE06 single point, with a search for lower states, in our DFT code (54 atoms): 388 s on 8 vCPUs (AMD EPYC).", "HSE06 relaxation, with a search for lower states, in our DFT code, 7 runs (54 atoms): 198 to 4,689 s each on 8 vCPUs (AMD EPYC, Intel Xeon).", "HSE06 band edges of the host in our DFT code (6 atoms): 5 s on 16 vCPUs (AMD EPYC).", "HSE06 relaxation of the host's own cell in our DFT code (6 atoms): 12 s on 8 vCPUs (AMD EPYC).", "HSE06 band edges of the host in our DFT code (6 atoms): 23 s on 8 vCPUs (Intel Xeon).", "DD-RSH-CAM single point, with a search for lower states, in our DFT code (54 atoms): 519 s on 8 vCPUs (AMD EPYC).", "DD-RSH-CAM relaxation, with a search for lower states, in our DFT code, 7 runs (54 atoms): 305 to 10,404 s each on 8 vCPUs (AMD EPYC, Intel Xeon).", "DD-RSH-CAM band edges of the host in our DFT code (6 atoms): 8 s on 16 vCPUs (AMD EPYC).", "DD-RSH-CAM relaxation of the host's own cell in our DFT code (6 atoms): 12 s on 8 vCPUs (AMD EPYC).", "DD-RSH-CAM band edges of the host in our DFT code (6 atoms): 22 s on 8 vCPUs (Intel Xeon).", "HSE06 single point, with a search for lower states, in our DFT code (54 atoms): 11 s on one H100.", "DD-RSH-CAM single point, with a search for lower states, in our DFT code (54 atoms): 13 s on one H100.", "HSE06 single point of a reference in our DFT code, 2 runs (1 to 2 atoms): 11 to 21 s each on 8 vCPUs (AMD EPYC).", "r²SCAN+rVV10 single point, with a search for lower states, in our DFT code, 4 runs (54 atoms): 173 to 539 s each on 8 vCPUs (AMD EPYC, Intel Xeon).", "r²SCAN+rVV10 single point of a reference in our DFT code, 2 runs (1 to 2 atoms): 4 to 7 s each on 8 vCPUs (AMD EPYC).", "G₀W₀ of the host in our DFT code (6 atoms): 19 s on 16 vCPUs (AMD EPYC).", "G₀W₀ of a doped supercell in our DFT code (54 atoms): 788 s on 16 vCPUs (Intel Xeon)."]}